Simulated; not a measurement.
{"formula": "Rb2ZrF6", "space_group": "P-3m1", "property": "the electronic and static permittivities, Born charges and optical vibrations at Γ", "method": {"name": "the dielectric response, starting from the crystal as relaxed in PBE", "program": "our DFT code", "run_in": "PBE", "as_run": ["Our DFT code calculated the response to a field and the vibrations at Γ by perturbation theory in PBE, for the relaxed crystal."], "by_quantity": ["birefringence: PBE, of the electrons alone, at long wavelengths; in size", "refractive index: PBE, of the electrons alone, at long wavelengths"], "in_general": "Perturbation theory gives the electronic permittivity and, except in most magnets, the Born charges. Where it can't take the ground state's functional, another stands in. Harmonic vibrations give the ions' part. Against measurements, r²SCAN's electronic permittivity was typically 5% off (HSE06's 2%), at worst 31% high or 66% low, and the top frequency 3%. Across 120 crystals, r²SCAN's static permittivity was typically 4% off below 20, and 21% above. Our DFT code gives the electrons' response and force constants. A repeat uses VASP. Our own scripts take slopes where runs give only forces or Berry phases, impose symmetry and sum rules, find the modes, and apply Gonze and Lee's formulas."}, "notes": ["Our DFT code calculated the response to a field and the vibrations at Γ by perturbation theory in PBE, for the relaxed crystal."], "caution": "Some of these results are doubtful; see the notes after them.", "values": {"electronic_permittivity": 2.14, "static_permittivity": 10.8, "refractive_index": 1.464, "birefringence": 0.016, "lowest_optical_vibration_at_Γ_in_cm⁻¹": -24, "highest_vibration_at_Γ_without_the_longitudinal_shift_in_cm⁻¹": 552, "highest_vibration_at_Γ_with_the_longitudinal_shift_in_cm⁻¹": 553}, "structure": {"cell": {"a": 6.26, "c": 4.953}, "sites": [["Rb", "2d", "1/3", "2/3", 0.3134], ["Zr", "1a", 0, 0, 0], ["F", "6i", 0.1563, 0.8437, 0.7745]], "relaxed_in": "PBE", "starting_structure": "a measured one from the Crystallography Open Database"}, "notes_on_the_results": {"notes": ["Electronic permittivity ε∞, with the ions held: 2.16 in the plane of a and b and 2.11 along c, with a mean of 2.14. Well below the gap and above the vibrations, the mean gives a refractive index of 1.464, and the birefringence is 0.016, with the lower index for a field along c.", "Born charges in e, as means over directions: Rb +1.27, Zr +4.24, F −1.13 (principal values −1.85, −0.79 and −0.74).", "Static permittivity, with the ions free and the cell held: 10.7 in the plane of a and b and 11.1 along c, with a mean of 10.8. Of the 8.67 that the ions add to the mean, 4.85 comes from the vibration at 66 cm⁻¹ (kinetic energy 53% Rb, 35% F and 12% Zr) and 2.41 from that at 59 cm⁻¹ (54% Rb, 30% F and 16% Zr). No mean frequency of the polar vibrations is given, since the lowest vibration came out imaginary.", "Optical vibrations at Γ, without the longitudinal shift, in cm⁻¹: 24i, 56, 59*, 60 (×2), 66* (×2), 71 (×2), 131* (×2), 133, 170*, 210* (×2), 223 (×2), 239, 438 (×2), 466*, 474* (×2), 552. Those marked * are infrared-active. The lowest one's kinetic energy is 100% F, and the highest one's 100% F. With the field that a long polar wave brings, the highest frequency in any direction is 553 cm⁻¹, and that vibration's kinetic energy is 67% F and 32% Zr.", "The lowest frequency is too near zero to tell whether the crystal would distort, since for such a vibration a real one under 29 cm⁻¹ can't be told from an imaginary one."], "on_the_method": {"caveats": ["No mean frequency of the polar vibrations is given, since the lowest vibration came out imaginary.", "The lowest frequency is too near zero to tell whether the crystal would distort, since for such a vibration a real one under 29 cm⁻¹ can't be told from an imaginary one."]}}, "run_times": {"this_calculation": ["Our DFT code, PBE DFPT Γ-point phonons, permittivity and Born charges with their ground state (9 atoms, 80 k-points): 1.8 min on 4 vCPUs (Intel Xeon)."]}}